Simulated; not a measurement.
{"formula": "KPdInCl6", "space_group": "P312", "property": "relaxed structure and formation energy", "method": {"name": "r²SCAN+rVV10", "program": "dft"}, "notes": ["A learned potential took the relaxation's first steps, and DFT finished it. No distortion of lower symmetry was looked for, except any that an order of spins or orbitals brings, so the crystal may be unstable against one.", "The hull is built from a list of measured and predicted phases of these elements, in the same method. Most of those were relaxed by a learned potential and then loosely by DFT, which in a few left the potential's cell as it was.", "In our tests the cohesive energies of 22 transition metals missed by 0.4 eV per atom on average, and a compound carries its elements' errors in proportion.", "The formation energy is relative to bcc K, fcc Pd (ferromagnetic in r²SCAN+rVV10, unlike the real metal; the moments lower that metal by about 10 meV per Pd atom), fcc In and Cl₂ molecules.", "Our list of phases has no other structure of this formula, so none was compared.", "Its gap is called direct or indirect in the zone of the magnetic cell, which is twice as large as the crystal's primitive cell and folds its bands.", "Without a U, the gap in r²SCAN+rVV10 of a compound with moments on an open d shell can be several times too narrow.", "r²SCAN+rVV10 can choose the wrong magnetic order, or give one to a crystal that really has none."], "values": {"formation_energy_eV_per_atom": -1.382, "energy_above_hull_meV_per_atom": 35, "cohesive_energy_eV_per_atom": 3.15, "band_gap_eV": 1.52, "gap_is_direct": false, "least_direct_gap_eV": 1.57, "density_g_per_cm3": 3.16, "volume_Å3_per_atom": 27.59, "magnetic_order": "antiferromagnetic", "kind_of_order_is_decided_in_this_method": true, "net_moment_μB_per_formula_unit": 0.0, "dimensions_of_bonding": 3, "is_polar": false, "nearest_neighbours_Å": {"Pd–Cl": 2.52, "In–Cl": 2.53, "K–Cl": 3.07}, "neighbours": {"K": "6 Cl at 3.07 Å [KCl₆ octahedron, angles 84 to 96°]", "Pd": "6 Cl at 2.52 Å [PdCl₆ octahedron, angles 84 to 96°]", "In": "6 Cl at 2.53 Å [InCl₆ octahedron, angles 84 to 96°]", "Cl": "1 Pd at 2.52 Å, 1 In at 2.53 Å (Pd–Cl–In 96°) and 1 K at 3.07 Å"}, "shortest_distances_of_other_pairs_Å": {"Pd–In": 3.76}, "lowest_mixture_of_other_formulas": [{"formula": "K3InCl6", "space_group": "P2_1/c", "share_of_atoms": 0.37, "formation_energy_eV_per_atom": -2.017, "structure_is_from": "the Materials Project"}, {"formula": "PdCl2", "space_group": "P2_1/c", "share_of_atoms": 0.333, "formation_energy_eV_per_atom": -0.712, "structure_is_from": "the Materials Project"}, {"formula": "InCl3", "space_group": "C2/m", "share_of_atoms": 0.296, "formation_energy_eV_per_atom": -1.461, "structure_is_by_analogy": true}], "energy_above_that_mixture_meV_per_atom": 35}, "structure": {"cell": {"a": 6.514, "c": 6.756}, "sites": [["K", "1a", 0, 0, 0], ["Pd", "1d", "1/3", "2/3", 0.5], ["In", "1f", "2/3", "1/3", 0.5], ["Cl", "6l", 0.001, 0.3664, 0.713]], "relaxed_in": "r²SCAN+rVV10", "before_relaxation": {"source": "a calculated one from the Alexandria database", "space_group": "P312", "cell": {"a": 6.627, "c": 7.007}, "sites": [["K", "1a", 0, 0, 0], ["Pd", "1d", "1/3", "2/3", 0.5], ["In", "1f", "2/3", "1/3", 0.5], ["Cl", "6l", 0.0016, 0.3692, 0.7065]]}}, "notes_on_the_results": {"notes": ["The lowest orders that were compared lie within 1 meV per magnetic atom of each other, so in this method the crystal would order only below about 10 K, if at all, unless other pairs of spins couple more strongly.", "Through its 6 Cl, Pd shares edges with 3 In. Through its 6 Cl, In shares edges with 3 Pd. That count leaves out K."], "on_the_method": {"known_error": "On compounds with a large volume per atom in our tests, it missed measured formation enthalpies by 0.06 eV per atom and volumes by 1.7% on average. Its competing phases and elements may have used any of our builds. Put on one zero, their energies agreed within 0.13 meV per atom in nine of ten, but about one magnetic run in fifty ended in another state."}}, "run_times": {"relaxation_and_ground_state": ["The learned potential PET-MAD, first guess at the structure, which DFT may not use (9 atoms): 14 s on 4 vCPUs (AMD EPYC).", "r²SCAN+rVV10 single point, 8 runs: from 6 s (9 atoms, 3×3×3 k-mesh, light settings) to 56 s (9 atoms, 192 k-points, spin-polarised) on 4 vCPUs (Intel Xeon), summing to 3.3 min.", "r²SCAN+rVV10 single point, 3 runs (18 atoms, spin-polarised): from 13 s (24 k-points, light settings) to 42 s (96 k-points) on 16 vCPUs (Intel Xeon), summing to 70 s.", "r²SCAN+rVV10 relaxation (9 atoms, 4×4×4 k-mesh, spin-polarised, 6 steps): 18 s on 16 vCPUs (Intel Xeon).", "r²SCAN+rVV10 single point with band energies, 3 runs (18 atoms, 96 k-points, spin-polarised): from 39 s (bands at 10 k-points) to 72 s (bands at 75 k-points) on 16 vCPUs (Intel Xeon), summing to 2.7 min.", "Together these used 81 vCPU-minutes."]}}